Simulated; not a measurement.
{"formula": "Na2TlMnCl6", "space_group": "R3", "property": "electric field gradients and quadrupole couplings", "method": {"name": "r²SCAN+U+rVV10 (U = 1.7 eV on Mn)", "program": "dft", "known_error": "In our tests on 74 crystals, none a known magnet or with a U, 83 quadrupole couplings lay typically 10% from the measured ones, but small ones can be far off, and in four salts with nearly degenerate d orbitals Fe's Mössbauer splittings were mostly 1.6 to 3 times too large."}, "notes": ["The gradients are for atoms at rest. Vzz is the tensor's principal value of largest size. A coupling is the size of eQVzz/h, for the isotope's tabulated quadrupole moment Q (Stone, IAEA, INDC(NDS)-0833, 2021). A site's number counts its element's sites in the structure's order.", "Spin–orbit coupling is left out, which can move the gradients at and beside Tl. In our tests it moved some heavy elements' by next to nothing, and Bi's in Bi₂Se₃ by over half.", "We haven't compared a gradient at Tl1 and Tl2 with measurement, so the known error doesn't cover it.", "The gradients are those of the magnetic state, whose order, uneven filling of the orbitals or slight distortion can give a site a gradient or an asymmetry that the structure's symmetry forbids. Where it makes a site's atoms differ, the largest is given. An NQR line leaves out the hyperfine field of that order, which would split it.", "The remaining notes are on the crystal's structure and ground state.", "In our tests on five chlorides and bromides, the gap in r²SCAN with a U was up to 1.5 eV too narrow.", "r²SCAN+U+rVV10 can choose the wrong magnetic order, or give one to a crystal that really has none."], "caution": "The crystal's structure or ground state is in some doubt; see the notes after the results.", "structure": {"cell": {"a": 6.809, "c": 37.653}, "sites": [["Na", "3a", 0, 0, 0], ["Na", "3a", 0, 0, 0.2431], ["Na", "3a", 0, 0, 0.493], ["Na", "3a", 0, 0, 0.7414], ["Tl", "3a", 0, 0, 0.1472], ["Tl", "3a", 0, 0, 0.645], ["Mn", "3a", 0, 0, 0.3975], ["Mn", "3a", 0, 0, 0.897], ["Cl", "9b", 0.0034, 0.292, 0.4359], ["Cl", "9b", 0.016, 0.6722, 0.5369], ["Cl", "9b", 0.041, 0.358, 0.6135], ["Cl", "9b", 0.0474, 0.7098, 0.3567]], "relaxed_in": "r²SCAN+U+rVV10 (U = 1.7 eV on Mn)", "starting_structure": "a calculated one from the Alexandria database"}, "values": {"sites": {"Na1": {"Vzz_1e21_V_per_m2": 0.44, "asymmetry": 0.0, "isotope": "23Na", "quadrupole_coupling_size_MHz": 1.11, "highest_NQR_line_MHz": 0.555}, "Na2": {"Vzz_1e21_V_per_m2": 0.32, "asymmetry": 0.0, "isotope": "23Na", "quadrupole_coupling_size_MHz": 0.807, "highest_NQR_line_MHz": 0.404}, "Na3": {"Vzz_1e21_V_per_m2": -0.42, "asymmetry": 0.0, "isotope": "23Na", "quadrupole_coupling_size_MHz": 1.05, "highest_NQR_line_MHz": 0.524}, "Na4": {"Vzz_1e21_V_per_m2": 0.6, "asymmetry": 0.0, "isotope": "23Na", "quadrupole_coupling_size_MHz": 1.5, "highest_NQR_line_MHz": 0.75}, "Tl1": {"Vzz_1e21_V_per_m2": -3.24, "asymmetry": 0.0}, "Tl2": {"Vzz_1e21_V_per_m2": 5.79, "asymmetry": 0.0}, "Mn1": {"Vzz_1e21_V_per_m2": 0.29, "asymmetry": 0.0, "isotope": "55Mn", "quadrupole_coupling_size_MHz": 2.33, "highest_NQR_line_MHz": 0.698}, "Mn2": {"Vzz_1e21_V_per_m2": 3.81, "asymmetry": 0.0, "isotope": "55Mn", "quadrupole_coupling_size_MHz": 30.4, "highest_NQR_line_MHz": 9.13}, "Cl1": {"Vzz_1e21_V_per_m2": 6.59, "asymmetry": 0.27, "Vzz_axis": "towards a neighbouring Mn", "isotope": "35Cl", "quadrupole_coupling_size_MHz": 13.0, "highest_NQR_line_MHz": 6.59}, "Cl2": {"Vzz_1e21_V_per_m2": 7.09, "asymmetry": 0.52, "Vzz_axis": "towards a neighbouring Mn", "isotope": "35Cl", "quadrupole_coupling_size_MHz": 14.0, "highest_NQR_line_MHz": 7.31}, "Cl3": {"Vzz_1e21_V_per_m2": 16.0, "asymmetry": 0.21, "Vzz_axis": "towards a neighbouring Tl", "isotope": "35Cl", "quadrupole_coupling_size_MHz": 31.7, "highest_NQR_line_MHz": 16.0}, "Cl4": {"Vzz_1e21_V_per_m2": 13.4, "asymmetry": 0.29, "Vzz_axis": "towards a neighbouring Tl", "isotope": "35Cl", "quadrupole_coupling_size_MHz": 26.5, "highest_NQR_line_MHz": 13.4}}}, "ground_state": {"method": "r²SCAN+U+rVV10", "program": "dft", "energy_above_hull_meV_per_atom": 60, "magnetic_order": "antiferromagnetic"}, "notes_on_the_results": {"notes": ["By Löwdin's projections, Cl2's p orbital along the axis of Vzz holds 1.82 electrons, and the two across it 1.92 each on average; Cl3's p orbital along the axis of Vzz holds 1.66 electrons, and the two across it 1.93 each on average; Cl4's p orbital along the axis of Vzz holds 1.71 electrons, and the two across it 1.93 each on average. These counts move charge from anions to cations, so they compare only between sites with like neighbours, and to about 0.03 electron. In our tests such counts followed large changes of a gradient, but not always those of about 10%.", "The remaining notes are on the crystal's structure and ground state.", "The crystal's relaxation began in space group P1 with 10 atoms in the primitive cell, and ended within 0.03 Å of the higher symmetry of space group R3.", "Against the structure on which the magnetic orders were first compared, the lowest one's relaxation strains the crystal by up to 2.3% and shifts atoms by up to 0.33 Å."]}, "run_times": {"this_property": ["r²SCAN+U+rVV10 single point with electric field gradients (40 atoms, 48 k-points, spin-polarised): 3.9 min on 16 vCPUs (Intel Xeon).", "r²SCAN+U+rVV10 single point (40 atoms, 48 k-points, spin-polarised): 5.3 min on 16 vCPUs (Intel Xeon).", "Together these used 2.5 vCPU-hours."]}}